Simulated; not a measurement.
{"formula": "MgPt2Al2", "space_group": "Pmmn", "property": "relaxed structure and formation energy", "method": {"name": "r²SCAN", "program": "our DFT code", "known_error": "On alloys and other crystals with few anions or none in our tests, it missed measured formation enthalpies by 0.05 eV per atom and volumes by 1.5% on average. Its competing phases and elements may have used any of our builds. Put on one zero, their energies agreed within 0.13 meV per atom in nine of ten, but about one magnetic run in fifty ended in another state."}, "notes": ["A learned potential took the relaxation's first steps, and DFT finished it. No distortion of lower symmetry was looked for, except any that an order of spins or orbitals brings, so the crystal may be unstable against one.", "The values with spin–orbit coupling rest on a further run, with no atom moved. All the others leave it out. In our tests on six compounds, our DFT code and VASP differed by 0.01 eV per atom on average in the coupling's effect on the formation energy.", "The hull is built from a list of measured and predicted phases of these elements, in the same method. Most of those were relaxed by a learned potential and then loosely by DFT, which in a few left the potential's cell as it was.", "In our tests the cohesive energies of 22 transition metals missed by 0.4 eV per atom on average, and a compound carries its elements' errors in proportion.", "The states at the Fermi level are averaged over about 0.1 eV.", "A label such as Pt1 counts that element's sites, in the structure's order.", "The formation energy is relative to hcp Mg, fcc Pt and fcc Al.", "Our list of phases has no other structure of this formula, so none was compared."], "structure": {"origin_choice": 2, "cell": {"a": 4.146, "b": 4.282, "c": 9.335}, "sites": [["Mg", "2a", 0.25, 0.25, 0.1847], ["Pt", "2b", 0.25, 0.75, 0.0031], ["Pt", "2b", 0.25, 0.75, 0.3462], ["Al", "2a", 0.25, 0.25, 0.5011], ["Al", "2a", 0.25, 0.25, 0.8271]], "relaxed_in": "r²SCAN", "before_relaxation": {"source": "a calculated one from the Alexandria database", "space_group": "Pmmn", "origin_choice": 2, "cell": {"a": 4.172, "b": 4.327, "c": 9.382}, "sites": [["Mg", "2a", 0.25, 0.25, 0.1849], ["Pt", "2b", 0.25, 0.75, 0.0029], ["Pt", "2b", 0.25, 0.75, 0.347], ["Al", "2a", 0.25, 0.25, 0.5002], ["Al", "2a", 0.25, 0.25, 0.8282]]}}, "values": {"formation_energy_eV_per_atom": -0.931, "energy_above_hull_meV_per_atom": 80, "cohesive_energy_eV_per_atom": 4.98, "band_gap_eV": 0.0, "states_at_fermi_level_per_eV_per_atom": 0.41, "unenhanced_sommerfeld_coefficient_mJ_per_K2_per_mol_of_atoms": 0.97, "density_g_per_cm3": 9.39, "volume_Å3_per_atom": 16.57, "magnetic_order": "none", "formation_energy_with_spin_orbit_eV_per_atom": -0.911, "band_gap_with_spin_orbit_eV": 0.0, "states_at_fermi_level_with_spin_orbit_per_eV_per_atom": 0.4, "dimensions_of_bonding": 3, "is_polar": false, "nearest_neighbours_Å": {"Pt–Al": 2.52, "Mg–Pt": 2.62}, "neighbours": {"Mg": "6 Pt (2 at 2.62, 2 at 2.71 and 2 at 2.73 Å) and 5 Al (1 at 2.95 and 4 at 2.98 Å)", "Pt1": "4 Al (2 at 2.61 and 2 at 2.70 Å), 4 Mg (2 at 2.71 and 2 at 2.73 Å) and 4 Pt at 2.98 Å", "Pt2": "6 Al (2 at 2.52, 2 at 2.58 and 2 at 2.63 Å) and 2 Mg at 2.62 Å", "Al1": "4 Pt (2 at 2.52 and 2 at 2.58 Å), 1 Mg at 2.95 Å and 5 Al (4 at 2.98 and 1 at 3.04 Å)", "Al2": "6 Pt (2 at 2.61, 2 at 2.63 and 2 at 2.70 Å), 4 Mg at 2.98 Å and 1 Al at 3.04 Å"}, "lowest_mixture_of_other_formulas": [{"formula": "Mg2Pt3Al2", "space_group": "R-3m", "share_of_atoms": 0.467, "formation_energy_eV_per_atom": -0.999, "structure_is_from": "Alexandria"}, {"formula": "Pt2Al3", "space_group": "P-3m1", "share_of_atoms": 0.333, "formation_energy_eV_per_atom": -1.083, "structure_is_from": "the Materials Project"}, {"formula": "MgPtAl", "space_group": "Pnma", "share_of_atoms": 0.2, "formation_energy_eV_per_atom": -0.919, "structure_is_by_analogy": true}], "energy_above_that_mixture_meV_per_atom": 80}, "notes_on_the_results": {"notes": ["No lower state came from starting with parallel or opposed spins."]}, "run_times": {"relaxation_and_ground_state": ["The learned potential PET-MAD, first guess at the structure, which DFT may not use (10 atoms): 12 s on 4 vCPUs (Intel Xeon).", "Our DFT code, r²SCAN single point, 9 runs (10 atoms): from 7 s (196 k-points, light settings) to 23 s (196 k-points, spin-polarised, light settings) on 4 vCPUs (AMD EPYC), summing to 2.3 min.", "Our DFT code, r²SCAN single point, 4 runs (20 atoms, spin-polarised, light settings): from 10 s (98 k-points) to 14 s (108 k-points) on 16 vCPUs (AMD EPYC), summing to 50 s.", "Our DFT code, r²SCAN relaxation, 2 runs (10 atoms): 9 s (252 k-points, 5 steps) and 12 s (576 k-points, 4 steps) on 16 vCPUs (AMD EPYC).", "Our DFT code, r²SCAN single point with band energies (10 atoms, 252 k-points, bands at 246 k-points): 9 s on 16 vCPUs (AMD EPYC).", "Our DFT code, r²SCAN single point with density of states (10 atoms, 147 k-points, 1,176-point k-mesh for the density of states): 7 s on 16 vCPUs (AMD EPYC).", "Our DFT code, r²SCAN+SOC single point with density of states (10 atoms, 147 k-points, 1,176-point k-mesh for the density of states): 26 s on 16 vCPUs (AMD EPYC).", "Together these used 40 vCPU-minutes."]}}